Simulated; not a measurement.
{"formula": "BaCuF6", "space_group": "P-1", "property": "altermagnetism and spin splitting", "method": {"name": "r²SCAN", "program": "dft", "known_error": "Its classing of a given order agreed with a second analysis for all 137 antiferromagnets in our tests, so it is as sure as the calculated order and structure."}, "notes": ["The remaining notes are on the crystal's structure and ground state.", "r²SCAN can choose the wrong magnetic order, or give one to a crystal that really has none."], "caution": "The crystal's structure or ground state is in some doubt; see the notes after the results.", "structure": {"cell": {"a": 4.655, "b": 4.839, "c": 4.952, "alpha": 97.47, "beta": 98.89, "gamma": 98.61}, "sites": [["Ba", "1a", 0, 0, 0], ["Cu", "1h", 0.5, 0.5, 0.5], ["F", "2i", 0.185, 0.5669, 0.282], ["F", "2i", 0.2782, 0.1919, 0.5661], ["F", "2i", 0.4235, 0.731, 0.8158]], "relaxed_in": "r²SCAN", "starting_structure": "a calculated one from the Open Quantum Materials Database"}, "values": {"is_altermagnet": false, "largest_spin_moment_within_a_sphere_μB": 0.55}, "ground_state": {"method": "r²SCAN", "program": "dft", "energy_above_hull_meV_per_atom": 2, "magnetic_order": "antiferromagnetic"}, "notes_on_the_results": {"notes": ["In the calculated order, spins are opposed in all of the Cu–Cu pairs at 4.65 Å and in all at 4.84 Å. The real crystal's pattern can be another.", "It isn't an altermagnet, since a translation takes one spin's atoms to the other's, which makes the two spins' bands the same at every k-point. None of the orders that were searched is one.", "The remaining notes are on the crystal's structure and ground state.", "Without a U, the gap in r²SCAN of a compound with moments on an open d shell can be several times too narrow."]}}